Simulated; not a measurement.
{"formula": "Ca2RhP", "space_group": "R3m", "property": "optical response and colour of a metal", "method": {"name": "r²SCAN+rVV10", "program": "dft", "known_error": "In our tests on 21 metals, its reflectance near 633 nm missed the measured one by 4 percentage points in the median, but by 19 to 28 in copper, TiN and AuAl₂, and in an earlier test by 38 in VN."}, "notes": ["The spectrum is that of independent particles, without local fields or spin–orbit coupling. The free electrons' damping isn't calculated, but taken as 0.1 eV. The transitions between bands are smeared by 0.1 eV, and their lifetimes, which would smooth peaks and dips, are left out.", "A reflectance is a flat surface's at normal incidence, and the colour is that of its mirror reflection in daylight. They and ε are means over polarisations. The film is free-standing and has that mean ε, and the sunlight is AM1.5G. The sphere is far smaller than the wavelength, and a value for a range is a mean over photon energy. The dip is the lowest clear local minimum from 390 to 750 nm, and its place is only rough.", "Local fields would change ε most for light polarised perpendicular to its layers.", "The lowest plasmon is taken as the first energy at which ε₁ rises through zero with an ε₂ under 2, or under 5 if that zero is sharp. The strongest peak of energy loss can lie far higher."], "values": {"unscreened_plasma_energy_of_free_electrons_eV": 4.05, "least_unscreened_plasma_energy_over_polarisations_eV": 1.09, "polarisation_of_plasmon_and_onset": "across c", "lowest_plasmon_eV": 3.73, "interband_onset_eV": null, "width_of_clear_window_above_plasmon_eV": 0.0, "reflectance_percent": {"450 nm": 44, "550 nm": 42, "633 nm": 59, "650 nm": 61}, "permittivity_at_633_nm": {"ε1": -2.4, "ε2": 4.7}, "dip_in_reflectance": {"wavelength_nm": 520, "reflectance_percent": 34}, "interband_ε2": {"0.5 eV": 27, "0.75 eV": 41, "1 eV": 26, "1.25 eV": 16, "1.5 eV": 5.2, "2 eV": 4.4, "3 eV": 5.4, "5 eV": 3.1}, "plasmonic_quality_−ε1/ε2_at_633_nm": 0.5, "colour_CIELAB": {"L*": 73, "a*": 16, "b*": 3, "C*": 16}, "sunlight_absorbed_by_an_opaque_piece_percent": 43, "daylight_through_a_10_nm_film_percent": 62, "width_of_hyperbolic_range_eV": 0.36, "absorption_of_a_small_sphere_in_water_um2_per_um3": {"400 to 700 nm": 38, "700 to 1350 nm": 5.9}, "mean_interband_ε2_from_800_to_2500_nm": 25}, "structure": {"cell": {"a": 4.04, "c": 22.434}, "sites": [["Ca", "3a", 0, 0, 0], ["Ca", "3a", 0, 0, 0.1688], ["Rh", "3a", 0, 0, 0.4173], ["P", "3a", 0, 0, 0.7515]], "relaxed_in": "r²SCAN+rVV10", "starting_structure": "a calculated one from the Alexandria database"}, "ground_state": {"method": "r²SCAN+rVV10", "program": "dft", "energy_above_hull_meV_per_atom": 124, "magnetic_order": "none"}, "notes_on_the_results": {"notes": ["The free electrons' plasma energy is 4.05 eV (4.9 across c and 1.1 along c). The plasmon is given for light polarised across c, where the crystal conducts best. With the transitions between bands, the lowest plasmon lies at 3.73 eV, where that polarisation's ε₁ rises through zero and ε₂, with the free electrons' part, is 2.3. With such a loss a zero counts only if its width is under a fifth of its energy, and this one's width is 0.74 eV. By axis, the lowest plasmons are: 3.73 eV across c and 6.44 eV (a zero at 0.17 eV is too damped) along c.", "Up to 8 eV, the mean ε₂ of the transitions between bands has local peaks of 61 at 0.6 eV, 8.4 at 2.6 eV, 3.9 at 4.4 eV and 4.6 at 6.2 eV. For light polarised across c, the ε₂ of the transitions between bands is already over 1 at 0.3 eV, the lowest energy that is looked at, so no onset is given. It is over 1 at the plasmon, so no clear window, in which it would stay under 1, opens there.", "At 633 nm, by axis, ε is −6.8 + 3.5i across c and 6.5 + 7.1i along c. Depending on the polarisation, it reflects 74% across c and 30% along c, a contrast of 44 points.", "Between 0.5 and 5 eV, a small sphere of it in water absorbs with its most prominent peak at 3.43 eV, where its cross-section for each volume is 71 μm² per μm³ and ε is −1.3 + 3.2i for the polarisation that absorbs most. The sphere's plasmon needs ε₁ near −3.5 and a small ε₂.", "From 1.54 eV to 1.90 eV the crystal is hyperbolic: ε₁ is negative for one polarisation and positive for another, and in both larger in size than ε₂. The loss matters least at 1.72 eV, where ε is −11 + 4.1i across c and 6.8 + 4.7i along c. Its lower end is set by the positive ε₁, and just beyond it ε is 4.5 + 4.6i along c. Its upper end is set by the positive ε₁, and just beyond it ε is 6.8 + 6.9i along c. The next widest such range is from 0.30 to 0.50 eV."]}, "run_times": {"this_property": ["r²SCAN+rVV10 single point with independent-particle optics (4 atoms, 578 k-points, 289-point k-mesh for the optics, 67 bands, k·p interpolation between the k-points): 57 s on 4 vCPUs (Intel Xeon)."]}}